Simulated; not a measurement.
{"film": "amorphous In–Ga oxide (In:Ga = 1:5)", "defect": "one added F", "series": "Added F atoms in amorphous In–Ga oxide (In:Ga = 1:5), from site to site", "method": "Plane-wave PAW DFT in our DFT code, at the one k-point (¼, ¼, ¼) and at the film's own fixed lattice. r²SCAN found the structures, with the middle of a smooth cutoff at 330 eV in the searches and then at 540 eV. HSE06, DD-PBE0 and HISS are single points at those structures, at 510 eV. DD-PBE0 has 1/ε∞ = 0.298 of exact exchange, by the film's calculated ε∞, and HISS is a double range-separated hybrid. An even number of electrons was relaxed without spin, and then tested for a lower magnetic state in r²SCAN, but not in the hybrids. \"HSE06, relaxed\" is no single point, but has each structure converged again in HSE06. At each charge DFT relaxed starting structures about the site. Where a first round of those gave a form of the wanted sort, with an even number of electrons, a learned potential proposed more. The lowest form of that sort was taken, which needn't be the lowest in the cell. Where hops were searched, it then settled, step by step, into any lower minimum that it reaches with its charge kept, either over less than 0.2 eV or, if that minimum is no hop away, by a way no higher than its lowest hop. The film wasn't annealed about it. Only the ion F⁻ was searched, between the film's atoms or in the place of an O that it pushes out. The first starts lay within about 3.5 Å of the chosen O, and were followed wherever they relaxed to. A formation energy has the Fermi level at the same method's conduction edge, counts F from ½F₂ at rest, and has Kumagai and Oba's correction for a charge's images. The edges are from a 2×2×2 mesh through Γ. Electrons that spread over more than a quarter of the atoms are the band's, and give no value. Atoms' charges and spins, lengths and harmonic wavenumbers are r²SCAN's, the last with all but the defect's own atoms held. A free energy adds the ideal gases, those atoms' modes and an O₂'s spin states, less the chosen O's three modes for each O of the film that those atoms include or replace, and no other change in the film's vibrations or edges. To see whether the glass itself had relaxed, each of r²SCAN's forms was undone and relaxed, which can miss a gain. A form one hop away wasn't, and may include one. It's the end of a hop that was recorded, and others may end lower. In, Ga and Zn count as bonded to O, F or N within 2.65, 2.35 and 2.5 Å, and to Cl within 0.35 more. Two anions are bonded within 2.1 Å, or 2.3 with Cl. A metal's count of O leaves out an added O₂. Its bond to O is broken or made if it passes that length by 0.15 Å on both sides. Coordinates are in Å from the middle of the defect's anions, or from the O that has most of a lone hole, as are a form's distances to the chosen site and to other forms. The film's change leaves out any atom that is added or taken out, with its bonds.", "film's_making": "The film is modelled by 8 cubic, periodic and stoichiometric cells of 180 atoms, with no surface and no hydrogen of their own. A learned potential cooled each from a melt, at 10 K/ps from 1,900 to 700 K, at no pressure. r²SCAN relaxed the cells to zero pressure, though a cube keeps a shear stress of about 1 GPa, and aged them: it put a vacancy (neutral, and +2) or a proton at each O, or a hydride beside each metal atom, relaxed, undid that and relaxed again, and kept any form that was over 0.04 eV lower with no O–O or metal–metal bond. A wider search can still find lower ones. A sputtered or ALD film isn't made so, and its structure may differ.", "known_errors": "At 30 sites of ten such defects in three compositions, r²SCAN's search was repeated with up to twice the starts and other random shakes. Of their 55 forms, 51 kept their energy within 0.05 eV. The other four differed by 0.3 to 0.5 eV (20 to 35% of r²SCAN's mean gap), two each way, so a search can miss a lower form. In cells four times as large, relaxed again in r²SCAN at the lower cutoff and with no new search, 55 formation energies moved by 0.13 eV, and 39 levels by 0.12 (root mean squares; both about 9% of that gap). Those of charged added O, of two holes and of two trapped electrons moved by up to 0.5. At the same structures, 16 r²SCAN levels differed in VASP by 0.04 eV, and 47 formation energies by 0.08 (root mean squares; 3 and 6% of that gap).", "lab_check": "No energy or level of this defect in an amorphous film was compared with a measurement, so those and their trends with composition are unchecked. In crystals, the enthalpies of making ZnF₂ and GaF₃ from their metals' oxides and F₂, with O₂ given off, were compared with measured ones, at 298 K and with r²SCAN's harmonic modes. HSE06's were 2.5% off (0.05 eV for each F; a root mean square), within our bar of 0.2 eV, r²SCAN's and DD-PBE0's 3%, and HISS's 6%. HSE06's gap of amorphous InGaZnO₄ is 21% under measured ones, and DD-PBE0's and HISS's are 8 to 9% over.", "cell": {"atoms": "In12 Ga60 O108", "side_Å": 13.06, "film's_density_g/cm³": 5.5}, "site": "cell 4, site 140, an O that was chosen at random, apart from its cell's others, though its defect then led to a lower form of the cell", "cell's_gap_eV": {"r²SCAN": 2.1, "HSE06": 3.21, "DD-PBE0": 4.4, "HISS": 4.22, "HSE06, relaxed": 3.15}, "calculated_static_permittivity_in_the_correction": 11.8, "charges": [{"charge": "−1", "starting_structures": "45", "it_is": "a fluoride ion", "its_anions": [{"atom": "F", "its_metals_(and_how_many_O_each_has)": "Ga at 1.99 Å (5 O), In at 2.20 Å (6 O)", "Bader_charge_e": -0.79}], "from_the_chosen_site_Å": 3.33, "film's_change": {"furthest_move": "O by 0.88 Å", "move_over_0.5_Å": "1 O", "bonds_made": "1 Ga–O"}, "atoms_within_3.5_Å_xyz": "F 0.00 0.00 0.00; Ga -1.51 -0.49 1.19; In 1.68 -1.36 0.41; O -0.41 -2.09 1.38; O -0.78 0.79 2.45; O -2.78 0.64 0.24; O 2.35 0.51 1.71; O 0.72 -2.71 -0.99; O 2.90 0.02 -0.85; Ga 0.99 1.15 2.81; Ga -0.97 -3.07 -0.18; O -2.56 -1.97 0.06; O -1.74 1.01 -2.64; Ga 3.02 1.64 0.09", "its_own_atoms'_wavenumbers_cm⁻¹": [350, 317, 182], "formation_energy_eV": {"r²SCAN": -3.68, "HSE06": -3.63, "DD-PBE0": -4.16, "HISS": -4.15, "HSE06, relaxed": -3.65}, "of_which_the_images'_correction_in_r²SCAN_eV": 0.11, "to_add_for_a_free_energy_eV": {"against": "1 bar of F₂", "100 °C": 0.32, "250 °C": 0.45}}], "notes": ["Adding this defect and undoing it lowered the cell by 0.31 eV in r²SCAN, so the search began again from the lower cell, in which the chosen O may have moved, and all values are counted from that."], "note_on_the_runs": "A run of rough relaxations has up to four, with the time of all and the steps of the longest.", "run_times": ["rough r²SCAN relaxations of a search, in our DFT code, 27 runs (180 to 181 atoms): 78 to 2,021 s each on 4 vCPUs (AMD EPYC, Intel Xeon).", "relaxations with a learned potential, and not DFT, 2 runs (181 atoms): 6 to 9 s each on one shared H100.", "r²SCAN relaxation and single point, in our DFT code, 2 runs (180 to 181 atoms): 207 to 267 s each on 8 vCPUs (AMD EPYC).", "single points in HSE06, DD-PBE0, HISS, with the search for lower states, in our DFT code, 2 runs (180 to 181 atoms): 40 to 46 s each on one H100.", "HSE06 relaxation and single point, in our DFT code, 2 runs (180 to 181 atoms): 23 s each on one H100.", "r²SCAN force constants by finite differences, in our DFT code, 2 runs (180 to 181 atoms): 213 to 708 s each on 8 vCPUs (AMD EPYC, Intel Xeon).", "the molecule F₂ in each method, with its modes, in our DFT code (2 atoms): 280 s on 8 vCPUs (Intel Xeon).", "rough r²SCAN relaxations of a search, in our DFT code (180 atoms): 13 s on one H200.", "single points in r²SCAN, HSE06, DD-PBE0, HISS, with the search for lower states, in our DFT code (180 atoms): 150 s on one H100.", "single points in HSE06, with the search for lower states, in our DFT code (180 atoms): 43 s on one H100.", "r²SCAN relaxation and single point, in our DFT code (180 atoms): 11 s on one H200."]}